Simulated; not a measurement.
{"formula": "InGa3Sn2", "space_group": "Cmmm", "property": "Mössbauer parameters", "of": {"nucleus": "119Sn"}, "method": {"name": "r²SCAN", "program": "dft", "known_error": "In our tests its isomer shifts missed 27 measured ones by 0.12 mm/s on average, and its splittings were typically a quarter off, and too large for tin(II)."}, "notes": ["The parameters are for atoms at rest. Velocities are for the γ ray of 23.87 keV. The splitting has the sign of eQVzz, for the excited level's tabulated quadrupole moment Q of −132 mb (Stone, IAEA, INDC(NDS)-0833, 2021).", "The isomer shift is against CaSnO₃ or SnO₂, from the density at the nucleus by a straight line that is fitted to the measured shifts of 27 sites. How well it ranks similar crystals hasn't been tested.", "Spin–orbit coupling is left out, which can move the gradients at and beside In and Sn. In our tests it moved some heavy elements' by next to nothing, and Bi's in Bi₂Se₃ by over half.", "The remaining notes are on the crystal's structure and ground state.", "r²SCAN puts grey tin, the reference for Sn, about 0.1 eV per atom too far below white tin, the metal (against the real difference in Mehl et al., arXiv:2010.07168). So a metal's formation energy can be about 0.1 eV too high for each Sn atom, as our fit to measured intermetallics also finds, with a wide scatter. That changes its energy above the hull only where elemental Sn is a competing phase."], "caution": "The crystal's structure or ground state is in some doubt; see the notes after the results.", "values": {"sites": {"Sn": {"isomer_shift_mm_per_s": 2.76, "quadrupole_splitting_mm_per_s": 0.28, "Vzz_1e21_V_per_m2": -3.32, "asymmetry": 0.09, "Vzz_axis": "along c"}}}, "structure": {"cell": {"a": 4.762, "b": 14.248, "c": 3.994}, "sites": [["In", "2a", 0, 0, 0], ["Ga", "2c", 0.5, 0, 0.5], ["Ga", "4j", 0, 0.1664, 0.5], ["Sn", "4i", 0, 0.333, 0]], "relaxed_in": "r²SCAN", "starting_structure": "a calculated one from the Alexandria database"}, "ground_state": {"method": "r²SCAN", "program": "dft", "energy_above_hull_meV_per_atom": 178, "magnetic_order": "none"}, "notes_on_the_results": {"notes": ["At Sn, a coarser mesh of k-points changes the quadrupole splitting by 0.01 mm/s.", "By Löwdin's projections, Sn's valence shell holds 1.51 s and 2.22 p electrons, of which the p orbital along the axis of Vzz holds 0.76 electrons, and the two across it 0.73 each on average. These counts move charge from anions to cations, so they compare only between sites with like neighbours, and to about 0.03 electron. In our tests an imbalance of under 0.2 electron followed the gradient poorly. In a few test crystals an s electron was worth about +3.6 mm/s of shift, and a p electron −0.4.", "The remaining notes are on the crystal's structure and ground state.", "Started from a learned potential's guess instead, DFT relaxes the crystal into another form, with space group Cmmm and 22.99 Å³ per atom, which is 14 meV per atom lower, and which the energy above the hull doesn't count."]}, "run_times": {"this_property": ["r²SCAN single point with electric field gradients, 2 runs (6 atoms): 11 s (1,500 k-points) and 20 s (2,880 k-points) on 16 vCPUs (AMD EPYC).", "r²SCAN single point (6 atoms, 648 k-points): 22 s on 4 vCPUs (AMD EPYC).", "Together these used 9.7 vCPU-minutes."]}}